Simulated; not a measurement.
{"material": "amorphous SiO₂/largely crystalline HfO₂ with an oxide layer of Ge, at 3.6×10¹⁴ cations/cm²", "family": "thinner and thicker dipole layers between amorphous silica and largely crystalline hafnia", "design": {"dopant": "Ge", "codopant": null, "share": 50, "cations": 4}, "added_cations_1e14_per_cm2": {"Ge": 3.63}, "method": "Learned potentials made this structure. NEP89 quenched the two films, and PET-MAD relaxed them, and then, with every mass set to 25 u, melted the middle of the stack at 5000 K, held it at 3200 K for 4.5 ps, cooled it to 1400 K in 9 ps and then to 100 K, and relaxed it. r²SCAN at 500 eV (PAW, Γ point, dipole correction) then relaxed it for up to 12 steps, towards 0.12 eV/Å. Atoms tagged 0 stayed where the potentials put them, and those tagged 2 moved as one body. The undoped stacks' and crystalline oxides' values were calculated beforehand in the DFT code, with the same PAW files. A threshold shift is the vacuum step of a blank, which is the same stack with a layer of HfO₂, less this stack's. The blank's layer has as many cations as this one. What HSE06 adds to the blank is taken from a blank with eight. No cell was tested for whether bonds still join the silica to the hafnia.", "check_against_measurements": "At this dose the method failed its check. With La, Al and Y, mean shifts from the blank were 0.165 V off, where predicting no shift gives 0.166, though the three came out in the measured order. From the stack with no layer, which wasn't the check's zero, they were 0.05 V off. The measured values were interpolated or scaled from other doses, and the other elements and quantities are unchecked at this one. No measured shift was compared for Ge.", "limits": "There is no silicon channel, gate metal or fixed charge, and the layer was put at the interface by hand. The potentials have no explicit long-range electrostatics. PET-MAD's energies favour large dipoles more than r²SCAN's do, so it probably exaggerates differences between layers. The slab's free faces can set its gap. The melt's height is fixed by an assumed volume for each oxide, which the added thickness mostly repeats.", "note": "This is one small glass. Its step scatters from glass to glass by 0.6 to 1.2 V, depending on the layer, so only the mean of many is a prediction. A state's shares are as the DFT code divides it among the atoms, and another division would give other shares.", "zero_of_the_shifts": "The blank only adds HfO₂ to HfO₂, which should shift nothing, yet its vacuum step lies 0.21 ± 0.05 V from that of the stack with no layer, for an unknown cause. So the zero of these shifts is unsure by about that much, and those from the blank were mostly more negative than the measured ones.", "threshold_shift_of_all_cells_V": {"mean": 0.013, "standard_error": 0.075, "cells": 125, "mean_from_the_stack_with_no_layer": 0.232}, "r2SCAN": {"vacuum_step_hafnia_less_silica_eV": -1.69, "slab_gap_eV": 4.474, "highest_filled_state_shares": {"O": 0.93, "Si": 0.0, "Hf": 0.07, "Ge": 0.0}, "lowest_empty_state_shares": {"O": 0.41, "Si": 0.0, "Hf": 0.58, "Ge": 0.01}, "threshold_shift_V": 0.883, "largest_force_left_eV_per_angstrom": 0.068, "dopants": {"Ge": {"effective_coordination_number": 3.96, "oxygen_bond_angstrom": 1.749, "share_of_its_oxygens_on_Si": 0.5, "share_of_its_oxygens_on_Hf": 0.43}}, "Si_O_Si_bridges": 40, "oxygens_on_one_Si": 16, "O_O_bonds": 0}, "HSE06_on_that_structure": {"vacuum_step_hafnia_less_silica_eV": -1.813, "slab_gap_eV": 5.532}, "structure_from_the_learned_potentials": {"cell_angstrom": [10.5, 10.5, 28.0], "elements": "O Si Si O O Si Si O O Si O O Si O O O O O Si O O O O O O O O O Si O O Si O O O Si Si O O O Si O O O Si O O Si O O Si Si Si O Si O O O O Si O O Si Si Si O Si Si O O O O Hf Hf O Hf Hf O O O Hf Hf O O O O O O O O O O Hf O O O Hf Hf Hf O O O O O O Hf O Hf O O O O O O O O O Hf Hf Hf O O O Hf O O O Hf O O Hf Hf Hf O O Hf O O Hf O O Hf O Hf O O O Ge O O Ge Ge O O O Ge", "tags": "100010111110100100110000101010101110111100001000010111000110101000100110121112112212122212122221121221112221121211222221211111121211212222111122111111111111", "positions_angstrom": [[10.403, 0.285, 9.804], [2.773, 7.508, 6.173], [5.548, 6.995, 6.978], [3.584, 1.217, 7.918], [0.401, 2.922, 9.761], [3.217, 6.475, 8.684], [0.146, 4.402, 10.394], [2.632, 1.324, 13.335], [6.105, 0.02, 11.984], [6.069, 9.783, 10.525], [7.55, 2.551, 9.433], [2.497, 7.604, 7.773], [2.94, 2.564, 14.382], [8.548, 8.969, 6.016], [0.393, 4.509, 6.752], [0.34, 9.306, 12.601], [6.854, 7.806, 7.49], [10.115, 5.268, 9.115], [3.87, 1.139, 9.51], [6.072, 8.161, 10.735], [9.142, 8.653, 8.586], [6.147, 5.694, 6.216], [2.276, 0.732, 5.786], [8.913, 0.657, 7.553], [0.198, 1.674, 11.922], [10.33, 0.14, 5.408], [2.118, 9.364, 14.542], [8.212, 4.478, 7.459], [0.569, 9.396, 14.203], [4.796, 1.503, 5.636], [9.5, 4.478, 11.549], [2.027, 4.667, 6.706], [3.145, 6.792, 10.218], [0.081, 0.47, 14.543], [4.851, 2.353, 9.991], [0.05, 9.358, 9.006], [6.062, 3.33, 9.516], [4.643, 10.247, 9.838], [8.234, 4.647, 16.761], [1.762, 7.182, 12.325], [6.69, 4.342, 6.916], [7.545, 0.778, 5.292], [4.416, 7.71, 6.021], [2.776, 3.269, 6.296], [8.503, 4.0, 15.217], [5.593, 3.934, 8.059], [2.401, 5.958, 5.738], [9.656, 5.201, 7.568], [9.346, 6.672, 6.957], [9.209, 5.003, 14.127], [8.824, 0.057, 6.021], [0.801, 1.487, 10.409], [0.44, 7.934, 11.748], [0.604, 8.325, 10.167], [1.202, 10.078, 6.113], [2.55, 5.073, 8.194], [4.798, 6.534, 8.338], [9.703, 6.971, 12.154], [2.397, 1.21, 10.248], [6.364, 1.635, 6.049], [6.163, 4.651, 10.423], [6.475, 1.238, 7.631], [8.937, 5.594, 12.614], [3.366, 1.736, 6.403], [7.773, 1.135, 8.615], [0.888, 9.844, 7.704], [2.623, 6.049, 11.57], [8.456, 7.984, 7.281], [6.737, 3.186, 5.804], [4.043, 5.757, 12.268], [7.322, 10.427, 9.655], [1.851, 8.677, 5.52], [4.73, 3.533, 18.568], [4.711, 2.328, 22.282], [9.937, 7.704, 18.144], [8.298, 3.62, 18.567], [0.958, 8.76, 18.553], [2.96, 1.18, 22.706], [10.099, 8.353, 14.961], [7.366, 5.971, 12.518], [2.958, 10.246, 21.179], [6.464, 10.244, 21.177], [3.241, 7.081, 15.428], [4.711, 3.581, 20.7], [2.647, 7.643, 18.329], [6.463, 8.871, 22.647], [9.961, 8.87, 22.658], [8.222, 8.833, 20.695], [4.9, 8.881, 14.005], [2.959, 6.432, 22.707], [6.363, 9.758, 18.95], [4.711, 0.856, 20.891], [9.958, 4.99, 21.183], [8.21, 6.109, 20.887], [6.462, 1.179, 22.705], [2.967, 10.156, 19.032], [9.778, 1.054, 16.669], [4.71, 7.579, 22.279], [3.186, 6.099, 17.131], [1.203, 8.833, 20.695], [8.213, 3.583, 20.698], [6.975, 3.778, 14.762], [3.928, 9.719, 16.66], [7.395, 7.119, 18.587], [1.21, 0.86, 20.89], [2.958, 4.992, 21.185], [4.71, 6.106, 20.892], [2.581, 0.834, 17.354], [4.202, 3.482, 14.126], [6.462, 3.621, 22.653], [0.866, 2.088, 17.392], [8.213, 0.86, 20.887], [9.909, 10.093, 19.132], [4.825, 4.756, 16.895], [1.21, 3.582, 20.703], [2.957, 8.872, 22.647], [6.461, 6.431, 22.706], [8.213, 2.326, 22.281], [6.461, 4.993, 21.182], [8.295, 8.867, 18.576], [4.712, 8.831, 20.695], [5.017, 7.258, 17.518], [8.625, 1.815, 18.051], [5.517, 2.685, 15.459], [5.782, 2.336, 17.436], [10.023, 4.459, 19.032], [0.984, 10.113, 17.018], [8.212, 7.579, 22.278], [3.376, 1.905, 15.831], [9.956, 3.619, 22.657], [5.793, 6.278, 11.426], [1.386, 3.747, 18.46], [1.207, 7.58, 22.28], [3.09, 4.888, 19.053], [9.958, 6.427, 22.708], [9.961, 10.241, 21.181], [9.961, 1.176, 22.708], [1.208, 6.107, 20.892], [4.572, 8.892, 18.522], [6.515, 4.619, 18.992], [1.369, 3.128, 14.372], [6.646, 6.109, 17.174], [2.961, 3.621, 22.658], [1.21, 2.326, 22.285], [5.969, 0.965, 14.674], [1.624, 4.911, 16.934], [8.486, 9.798, 16.644], [8.389, 8.61, 15.3], [7.46, 7.241, 15.761], [9.263, 2.585, 15.448], [6.132, 10.092, 13.658], [0.886, 1.674, 13.472], [3.055, 2.371, 18.592], [7.712, 9.36, 13.887], [1.567, 4.893, 11.08], [3.611, 8.736, 15.17]]}, "structure_after_r2SCAN": {"cell_angstrom": [10.5, 10.5, 28.0], "elements": "O Si Si O O Si Si O O Si O O Si O O O O O Si O O O O O O O O O Si O O Si O O O Si Si O O O Si O O O Si O O Si O O Si Si Si O Si O O O O Si O O Si Si Si O Si Si O O O O Hf Hf O Hf Hf O O O Hf Hf O O O O O O O O O O Hf O O O Hf Hf Hf O O O O O O Hf O Hf O O O O O O O O O Hf Hf Hf O O O Hf O O O Hf O O Hf Hf Hf O O Hf O O Hf O O Hf O Hf O O O Ge O O Ge Ge O O O Ge", "tags": "100010111110100100110000101010101110111100001000010111000110101000100110121112112212122212122221121221112221121211222221211111121211212222111122111111111111", "positions_angstrom": [[10.417, 0.289, 9.826], [2.773, 7.508, 6.173], [5.548, 6.995, 6.978], [3.584, 1.217, 7.918], [0.392, 2.921, 9.763], [3.217, 6.475, 8.684], [0.196, 4.417, 10.378], [2.991, 1.551, 13.16], [6.329, 0.051, 11.951], [6.132, 9.79, 10.522], [7.551, 2.547, 9.437], [2.497, 7.604, 7.773], [3.329, 2.772, 14.222], [8.548, 8.969, 6.016], [0.393, 4.509, 6.752], [0.679, 9.414, 12.569], [6.854, 7.806, 7.49], [10.115, 5.268, 9.115], [3.898, 1.151, 9.51], [6.113, 8.168, 10.746], [9.142, 8.653, 8.586], [6.147, 5.694, 6.216], [2.276, 0.732, 5.786], [8.913, 0.657, 7.553], [0.366, 1.731, 11.961], [10.33, 0.14, 5.408], [2.625, 9.529, 14.377], [8.212, 4.478, 7.459], [1.05, 9.558, 14.143], [4.796, 1.503, 5.636], [9.584, 4.599, 11.548], [2.027, 4.667, 6.706], [3.134, 6.817, 10.209], [0.584, 0.627, 14.543], [4.853, 2.385, 9.996], [0.05, 9.358, 9.006], [6.074, 3.346, 9.519], [4.692, 10.281, 9.887], [8.774, 4.841, 16.713], [1.792, 7.137, 12.33], [6.69, 4.342, 6.916], [7.545, 0.778, 5.292], [4.416, 7.71, 6.021], [2.776, 3.269, 6.296], [8.961, 4.128, 15.199], [5.593, 3.934, 8.059], [2.401, 5.958, 5.738], [9.656, 5.201, 7.568], [9.346, 6.672, 6.957], [9.518, 5.185, 14.088], [8.824, 0.057, 6.021], [0.835, 1.493, 10.406], [0.55, 8.014, 11.755], [0.648, 8.343, 10.157], [1.202, 10.078, 6.113], [2.55, 5.073, 8.194], [4.798, 6.534, 8.338], [9.735, 7.163, 12.176], [2.422, 1.211, 10.227], [6.364, 1.635, 6.049], [6.212, 4.676, 10.42], [6.475, 1.238, 7.631], [9.063, 5.73, 12.609], [3.366, 1.736, 6.403], [7.773, 1.135, 8.615], [0.888, 9.844, 7.704], [2.667, 6.036, 11.552], [8.456, 7.984, 7.281], [6.737, 3.186, 5.804], [4.099, 5.766, 12.234], [7.359, 10.399, 9.609], [1.851, 8.677, 5.52], [5.272, 3.743, 18.536], [5.302, 2.557, 22.258], [10.557, 7.916, 18.19], [8.902, 3.9, 18.55], [1.56, 9.004, 18.542], [3.551, 1.409, 22.682], [10.6, 8.534, 14.956], [7.465, 6.003, 12.551], [3.549, 10.475, 21.154], [7.054, 10.473, 21.153], [3.68, 7.299, 15.455], [5.302, 3.81, 20.676], [3.243, 7.872, 18.356], [7.054, 9.1, 22.623], [10.552, 9.099, 22.634], [8.813, 9.062, 20.671], [5.433, 8.944, 14.068], [3.55, 6.661, 22.683], [6.955, 9.944, 18.932], [5.302, 1.086, 20.867], [10.549, 5.22, 21.159], [8.801, 6.338, 20.863], [7.053, 1.408, 22.681], [3.556, 10.4, 19.008], [10.32, 1.253, 16.685], [5.301, 7.808, 22.254], [3.747, 6.316, 17.146], [1.794, 9.062, 20.671], [8.804, 3.812, 20.674], [7.426, 3.848, 14.827], [4.433, 9.934, 16.61], [8.016, 7.282, 18.476], [1.801, 1.089, 20.865], [3.548, 5.221, 21.161], [5.3, 6.335, 20.868], [3.136, 1.091, 17.324], [4.627, 3.656, 14.023], [7.053, 3.85, 22.629], [1.382, 2.311, 17.399], [8.804, 1.089, 20.862], [10.483, 10.347, 19.082], [5.371, 4.959, 16.86], [1.801, 3.811, 20.678], [3.548, 9.101, 22.622], [7.052, 6.66, 22.681], [8.804, 2.556, 22.256], [7.052, 5.222, 21.158], [8.889, 9.045, 18.56], [5.303, 9.06, 20.671], [5.587, 7.482, 17.496], [9.125, 2.097, 17.996], [5.881, 2.818, 15.388], [6.02, 2.386, 17.359], [10.614, 4.736, 19.016], [1.571, 10.337, 16.989], [8.803, 7.808, 22.254], [3.72, 2.08, 15.674], [10.547, 3.848, 22.632], [5.878, 6.286, 11.458], [1.943, 3.974, 18.438], [1.798, 7.809, 22.255], [3.67, 5.118, 19.035], [10.548, 6.656, 22.683], [10.552, 10.47, 21.156], [10.552, 1.405, 22.684], [1.799, 6.336, 20.867], [5.144, 9.128, 18.481], [7.079, 4.789, 18.94], [1.764, 3.355, 14.221], [7.186, 6.314, 17.085], [3.552, 3.85, 22.634], [1.801, 2.555, 22.26], [6.33, 1.116, 14.587], [2.215, 5.101, 16.901], [9.024, 9.982, 16.632], [8.891, 8.838, 15.249], [7.951, 7.459, 15.664], [9.789, 2.748, 15.4], [6.562, 10.217, 13.621], [1.247, 1.86, 13.408], [3.563, 2.618, 18.584], [8.209, 9.646, 13.866], [1.644, 4.86, 11.038], [4.069, 8.938, 15.149]]}, "run_times": ["melt and quench of 2 cells with the learned potential PET-MAD, 64 runs (156 atoms): 2,518 to 5,607 s each on 4 vCPUs (AMD EPYC, Intel Xeon).", "r²SCAN relaxation, 128 runs (156 atoms): 89 to 1,239 s each on 16 vCPUs (AMD EPYC, Intel Xeon).", "HSE06 single point, 3 runs (156 atoms): 444 to 1,556 s each on 16 vCPUs (AMD EPYC, Intel Xeon)."]}